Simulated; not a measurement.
{"formula": "CsCuSnF6", "space_group": "P312", "property": "effective masses", "method": {"name": "r²SCAN without spin–orbit coupling or phonons, as the bare bands' conductivity masses, averaged over each edge's carriers at 300 K", "program": "The DFT code and BoltzTraP2 26.3.1"}, "notes": ["A carrier's mass is the harmonic mean over directions.", "The distance to the next band is the least at one k-point, among the states within 0.1 eV of the edge.", "Spin–orbit coupling on its heavy atoms can change the masses markedly.", "Spin–orbit coupling splits a degenerate valence top, and can make the holes' density-of-states mass lighter.", "Values are capped at 50 mₑ. A heavier mass is only rough, and the interpolation's noise can make it far too light.", "Coordinates of k are in the reciprocal axes of the conventional cell.", "The remaining notes are on the crystal's structure and ground state.", "r²SCAN puts Cu's and Ag's filled d levels too high, so such a compound's gap is typically 1 to 2 eV too narrow, and can close."], "caution": "Some of these results are doubtful; see the notes after them.", "structure": {"cell": {"a": 5.694, "c": 6.408}, "sites": [["Cs", "1a", 0, 0, 0], ["Cu", "1d", "1/3", "2/3", 0.5], ["Sn", "1f", "2/3", "1/3", 0.5], ["F", "6l", 0.396, 0.0342, 0.6761]], "relaxed_in": "r²SCAN", "starting_structure": "a calculated one from the Alexandria database"}, "values": {"electron_mass_mₑ": 0.71, "electron_masses_by_direction_mₑ": {"in the ab plane": 0.66, "along c": 0.83}, "electron_density_of_states_mass_mₑ": 0.7, "effective_density_of_conduction_states_at_300_K_per_cm3": 1.5e+19, "conduction_bottom_at": "Γ", "distance_to_the_next_conduction_band_eV": 3.36, "hole_mass_mₑ": "over 50", "hole_masses_by_direction_mₑ": {"in the ab plane": "over 50", "along c": "over 50"}, "hole_density_of_states_mass_mₑ": "over 50", "valence_top_at": "Γ", "distance_to_the_next_valence_band_eV": 0.0}, "ground_state": {"method": "r²SCAN", "program": "dft", "energy_above_hull_meV_per_atom": 102, "magnetic_order": "none"}, "notes_on_the_results": {"notes": ["Holes, whose edge lies at Γ: 94 mₑ in the ab plane and 2000 along c, with a harmonic mean of 140. Their density-of-states mass, with all bands and valleys, is 52 mₑ. Two bands meet at the edge, to within 5 meV.", "With spin–orbit coupling the valence top is at a point near k = (0, 0, 0.33), so the holes' masses may differ from these.", "The gap of these bands, 0.51 eV, is well under HSE06's with spin–orbit coupling, 2.34, so their edges may be other states than the real ones, or have other shapes."], "on_the_method": {"known_error": "We have no test on bands as narrow as its holes', whose masses depend strongly on the functional, and whose real carriers often hop as small polarons."}}, "run_times": {"this_property": ["r²SCAN single point with band energies, 4 runs (9 atoms, 150 k-points): from 10 s (bands at 1 k-point) to 16 s (bands at 37 k-points) on 4 vCPUs (Intel Xeon), summing to 58 s.", "r²SCAN single point with band energies, 2 runs (9 atoms, 150 k-points, bands at 320 k-points): 14 to 23 s each on 16 vCPUs (Intel Xeon).", "BoltzTraP2, band interpolation and Boltzmann transport (9 atoms, 6 bands, 121 irreducible k-points): 9 s on 4 vCPUs (AMD EPYC).", "Together these used 14 vCPU-minutes."]}}